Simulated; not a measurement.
{"formula": "Rb2Pm2NpS6", "space_group": "C2/m", "property": "Bader charges", "method": {"name": "r²SCAN+rVV10, with Bader's analysis of the density", "program": "Our DFT code (and our DFT code for the ground state's spin–orbit coupling)", "known_error": "In our tests on ten compounds of lanthanides with 4f in the core, our DFT code's charge on the lanthanide was 0.03 to 0.08 e higher than VASP's, and no other element's differed by more."}, "notes": ["A Bader charge is not an oxidation state: in a salt it's usually smaller, and in an alloy it also counts how the atoms share the space.", "Our own script averages the atoms' charges, and gives any maximum of the density on a bond between two like atoms of a non-metal or metalloid to those atoms.", "The values leave out spin–orbit coupling.", "The remaining notes are on the crystal's structure and ground state.", "Pm is calculated as trivalent, with its 4f electrons held in the core, so their moment and levels are left out. Its PAW file is pslibrary's, regenerated with an added f projector that was set by agreement with VASP.", "A partly filled 5f shell has several states in r²SCAN, and a calculation can end in one that is up to 0.1 eV per atom above the lowest, with another gap and another ranking of the magnetic orders.", "The ground state's moments on neptunium are the spins alone, without the orbital moments that spin–orbit coupling brings. The real moments on neptunium, and their order, may be quite different, or they may vanish.", "r²SCAN puts the filled 5f levels of neptunium too high and the empty ones too low, so the real gap may be much wider than r²SCAN's.", "With spin–orbit coupling a gap in r²SCAN+rVV10 is usually too narrow, so it needn't be nearer the real one than the gap without.", "r²SCAN+rVV10 can choose the wrong magnetic order, or give one to a crystal that really has none."], "caution": "The crystal's structure or ground state is in some doubt; see the notes after the results.", "values": {"mean_charges_e": {"Rb": 0.82, "Pm": 1.95, "Np": 2.06, "S": -1.27}, "mean_basin_volumes_Å3": {"Rb": 28.8, "Pm": 18.6, "Np": 19.2, "S": 34.4}}, "structure": {"cell": {"a": 7.104, "b": 12.245, "c": 8.098, "beta": 107.29}, "sites": [["Rb", "4g", 0, 0.17, 0], ["Pm", "4h", 0, 0.334, 0.5], ["Np", "2c", 0, 0, 0.5], ["S", "4i", 0.2539, 0, 0.3088], ["S", "8j", 0.2249, 0.1615, 0.6913]], "relaxed_in": "r²SCAN+rVV10", "starting_structure": "a calculated one from the Alexandria database"}, "ground_state": {"method": "r²SCAN+rVV10", "program": "Our DFT code, and our DFT code for spin–orbit coupling", "energy_above_hull_meV_per_atom": 15, "magnetic_order_without_4f_moments": "antiferromagnetic", "kind_of_order_is_decided_in_this_method": false}, "notes_on_the_results": {"notes": ["The basins leave out 5% of the cell, where the density is under 0.001 electrons per bohr³.", "The remaining notes are on the crystal's structure and ground state.", "The earlier builds can't add it with PAW files that hold 4f electrons in the core. The runs started from the ground state's moments, but not from its filling of the f orbitals, and may have ended in another. The two runs' gaps are 1.39 eV with the coupling and 1.55 eV without it, and the gap that is given adds that change to the ground state's own. The run with the coupling was started afresh, and also from the state without it. The starts ended within 0.1 meV per atom of each other, and the first is given.", "Its orders lie further apart than couplings of spins could put them, mostly by their fillings of the 5f orbitals, so the order is in doubt."]}, "run_times": {"this_property": ["Our DFT code, r²SCAN+rVV10 single point with Bader charges (22 atoms, 72 k-points, spin-polarised): 71 s on 16 vCPUs (AMD EPYC)."]}}